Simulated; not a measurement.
{"formula": "K2Si4O9", "space_group": "P6_3/m", "property": "a structure, formation energy and energy above competing phases from up to four learned potentials", "method": {"name": "a look by learned potentials, starting from the crystal as relaxed in r²SCAN", "program": "UPET 0.3.1; MACE 0.3.16; ASE 3.30", "run_in": "the learned potential PET-MAD", "as_run": ["Learned potentials relaxed the crystal again, with its symmetry kept, so the structure and all values here come from their relaxations and not from DFT's. They give no moments and no gap. This is PET-MAD's structure."], "in_general": "Up to four learned potentials, and not DFT, relax the crystal, its elements and its likeliest competing phases: PET-MAD 1.6 and PET-OMATPES, which learned r²SCAN, and PET-OMat and MACE-MPA-0, which learned PBE. The first that suits it gives the values. None has dispersion or tells magnetic orders apart. For nine in ten dense, nonmagnetic crystals, volume was within 1% of r²SCAN's, and energy above competing phases within 25 meV per atom. ASE relaxes each structure, and our own scripts compare their energies. A gas is taken as a solid, with a fixed correction to r²SCAN's gas in the potentials that learned that functional."}, "notes": ["potential | learned from | space group | volume (Å³ per atom) | formation energy (eV per atom) | height above the lowest mixture (meV per atom) | height above the formula's lowest other listed structure (meV per atom)", "Fixed settings of the potentials' relaxations of a crystal and its competing phases, unless a run says otherwise: BFGS moves the atoms and the cell together, in steps of up to 0.15 Å, until the forces are under 0.003 eV/Å or ten energies in a row lie within 0.04 meV per atom. It stops after 300 steps, or fewer in a cell of over 20 atoms, and has then settled only if its energy moved by under 2 meV per atom in the last fifth of those steps."], "structure": {"cell": {"a": 6.615, "c": 9.532}, "sites": [["K", "4f", "1/3", "2/3", 0.0569], ["Si", "2b", 0, 0, 0], ["Si", "6h", 0.3652, 0.1307, 0.25], ["O", "6h", 0.4907, 0.4173, 0.25], ["O", "12i", 0.0212, 0.7896, 0.6061]], "relaxed_in": "r²SCAN", "starting_structure": "a measured one from the Crystallography Open Database"}, "values": {"volume_in_a_learned_potential_at_its_own_relaxed_structure_in_Å³_per_atom": 12.03, "formation_energy_in_a_learned_potential_at_its_own_relaxed_structures_in_eV_per_atom": -2.867, "energy_above_competing_phases_in_a_learned_potential_at_its_own_relaxed_structures_in_meV_per_atom": -3}, "notes_on_the_results": {"notes": ["Learned potentials relaxed the crystal again, with its symmetry kept, so the structure and all values here come from their relaxations and not from DFT's. They give no moments and no gap. This is PET-MAD's structure.", "Relaxed K₂Si₄O₉: space group P6_3/m, 30 atoms in the primitive cell, 12.03 Å³ per atom, 3.08 g/cm³", "{\"group\": \"P6_3/m\", \"cell\": {\"a\": 6.611, \"c\": 9.535}, \"sites\": [[\"K\", \"4f\", \"1/3\", \"2/3\", 0.0572], [\"Si\", \"2b\", 0, 0, 0], [\"Si\", \"6h\", 0.365, 0.1305, 0.25], [\"O\", \"6h\", 0.4902, 0.4172, 0.25], [\"O\", \"12i\", 0.0202, 0.7885, 0.6061]]}", "Neighbours: K has 12 O at 2.78 to 3.30 Å. Si1 has 6 O at 1.78 Å [SiO₆ octahedron]. Si2 has 4 O (2 at 1.60, 1 at 1.65 and 1 at 1.66 Å) [SiO₄ tetrahedron, angles 104 to 118°]. O1 has 2 Si at 1.65 and 1.66 Å (134° apart) and 4 K (2 at 2.98 and 2 at 3.30 Å). O2 has 2 Si at 1.60 and 1.78 Å (141° apart) and 2 K at 2.78 and 3.00 Å. The shortest Si–Si distance is 3.05 Å, K–Si 3.42 Å and K–K 3.68 Å.", "PET-MAD | r²SCAN | P6_3/m | 12.03 | −2.867 | −3 | 1", "PET-OMATPES | r²SCAN | P6_3/m | 12.04 | −2.857 | −7 | −5", "PET-OMat | PBE | P6_3/m | 12.51 | −2.615 | 20 | 31", "MACE-MPA-0 | PBE | P6_3/m | 12.45 | −2.569 | 23 | 29", "Each potential's energies are on its own scale. It relaxed the elements too, and the listed phases that were likeliest to compete: 12 compounds of other formulas and one other structure of this formula. In PET-MAD the energy above these competing phases is −3 meV per atom, which is the height above the mixture. The crystal lies within 5 meV per atom of the lowest other listed structure in that potential, which counts as a tie.", "In PET-MAD and PET-OMATPES, the lowest mixture is 64% K₂Si₇O₁₅ (structure by analogy, space group Cc) and 36% K₂Si₂O₅ (structure by analogy, space group P2_1/c), by atoms. In PET-OMat and MACE-MPA-0, it is 60% K₂Si₂O₅ (structure by analogy, space group P2_1/c) and 40% SiO₂ (from the Materials Project, space group I-42d), by atoms. In each potential, the formula's lowest other listed structure is K₂Si₄O₉ (from the Materials Project, space group P-1).", "Relaxing the crystal took 11 steps in PET-MAD, 11 steps in PET-OMATPES (from PET-MAD's result), 21 steps in PET-OMat and 19 steps in MACE-MPA-0."]}, "run_times": {"this_calculation": ["The learned potentials MACE-MPA-0, PET-MAD, PET-OMat and PET-OMATPES, relaxation in each, 19 runs: from 22 s (2 atoms) to 2.1 min (84 atoms) on 4 vCPUs, summing to 18 min."]}}